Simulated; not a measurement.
{"formula": "Li3Ce3USe8", "space_group": "R-3m", "property": "orbital make-up of the electronic states", "method": {"name": "r²SCAN+rVV10, with Löwdin's projections of the states", "program": "our DFT code", "known_error": "In our tests on 61 crystals, our DFT code and VASP agreed within 0.05 eV on a centre and 1 point on a share nine times in ten, but another choice of orbitals often changes a share by 10 to 60% of itself, and typically moves a centre by 0.1 eV, or by 0.3 for an early metal's d and 0.7 for a metal's p."}, "notes": ["Our DFT code projects the states on free atoms' orbitals, made orthogonal by Löwdin's method, and our own script averages over energy, so counts and shares are approximate.", "A shell's centre is the mean energy of the middle 80% of its filled states, over all its element's atoms, and its marks are the means around their 10% and 90% points. Its count includes its share of the bonds, so a formally empty shell has one too.", "In reality the 5f states of U are much changed by spin–orbit coupling and by correlation, which are left out, so their figures are only a rough guide.", "The shares of the highest filled and the lowest empty state are means over any states that are degenerate with them. Those within 0.3 eV can differ, since a flatter band nearby can outweigh that state.", "The rest of the states lies in shells that aren't named, such as most elements' outer s, or in no orbital, as between the atoms. Most metals' empty p shells aren't projected on, so their neighbours' counts and shares take in part of that weight.", "The d shells of Ce and U are wide enough to take in part of the neighbours' states, so their weight in the filled states can be too high.", "These states are calculated without spin–orbit coupling, which would split Ce 4f and Se 4p.", "The remaining notes are on the crystal's structure and ground state.", "r²SCAN leaves the 4f electron of trivalent Ce at the Fermi level, which can make an insulator a metal. A partly filled 4f shell has several states in r²SCAN, and a calculation can end in one that is up to 0.1 eV per atom above the lowest.", "A partly filled 5f shell has several states in r²SCAN, and a calculation can end in one that is up to 0.1 eV per atom above the lowest, with another gap and another ranking of the magnetic orders.", "The ground state's moments on uranium are the spins alone, without the orbital moments that spin–orbit coupling brings. The real moments on uranium, and their order, may be quite different, or they may vanish.", "r²SCAN puts the filled 5f levels of uranium too high and the empty ones too low, so the real gap may be much wider than r²SCAN's.", "r²SCAN+rVV10 can choose the wrong magnetic order, or give one to a crystal that really has none."], "caution": "The crystal's structure or ground state is in some doubt; see the notes after the results.", "values": {"filled_shells": {"Ce 5d": {"electrons_per_atom": 1.8, "centre_eV": null, "lower_mark_eV": null, "upper_mark_eV": -2.1}, "Ce 4f": {"electrons_per_atom": 1.2, "centre_eV": -0.27, "lower_mark_eV": -2.1, "upper_mark_eV": 0.0}, "U 6d": {"electrons_per_atom": 2.4, "centre_eV": null, "lower_mark_eV": null, "upper_mark_eV": -2.4}, "U 5f": {"electrons_per_atom": 2.9, "centre_eV": -1.08, "lower_mark_eV": -2.5, "upper_mark_eV": -0.5}, "Se 4p": {"electrons_per_atom": 4.7, "centre_eV": -2.83, "lower_mark_eV": -4.0, "upper_mark_eV": -1.8}}, "shares_within_0.3_eV_of_the_valence_band_top_percent": {"Ce 4f": 98, "U 5f": 1}, "shares_within_0.3_eV_of_the_conduction_band_bottom_percent": {"U 5f": 71, "Ce 4f": 12, "Se 4p": 9, "Ce 5d": 6, "the rest": 2}, "shares_of_the_highest_filled_state_percent": {"Ce 4f": 100}, "shares_of_the_lowest_empty_state_percent": {"U 5f": 74, "Ce 5d": 9, "Ce 4f": 9, "Se 4p": 5, "the rest": 2}, "other_spins_edge_below_the_valence_band_top_eV": 1.37, "other_spins_edge_above_the_conduction_band_bottom_eV": 0.67, "top_and_bottom_have_opposite_spins": false}, "structure": {"cell": {"a": 8.492, "c": 19.056}, "sites": [["Li", "9d", 0.5, 0, 0.5], ["Ce", "9e", 0.5, 0, 0], ["U", "3a", 0, 0, 0], ["Se", "6c", 0, 0, 0.2467], ["Se", "18h", 0.1599, 0.8401, 0.0841]], "relaxed_in": "r²SCAN+rVV10", "starting_structure": "a calculated one from the Alexandria database"}, "ground_state": {"method": "r²SCAN+rVV10", "program": "our DFT code", "energy_above_hull_meV_per_atom": 48, "magnetic_order": "ferromagnetic", "kind_of_order_is_decided_in_this_method": false}, "notes_on_the_results": {"notes": ["Part of Ce 5d lies far down, among the s bands, which pull its lower mark down to −11.5 eV, and can pull its centre too, which comes out at −3.85 eV, so neither is given as a value.", "Part of U 6d lies far down, among the s bands, which pull its lower mark down to −12.9 eV, and can pull its centre too, which comes out at −4.50 eV, so neither is given as a value.", "Energies are from the valence-band top, and states are counted down to −12 eV, or −17 for Ce 5d, U 6d and Se 4p. A shell may have gaps between its marks, so its centre is a mean and needn't be a level. Weight in a distant band can pull a mark far out, and the centre too.", "The remaining notes are on the crystal's structure and ground state.", "The magnetic order is undecided, since no other order was obtained on this structure.", "A distortion to a lower symmetry strains the crystal by up to 0.2%, which is averaged out in the structure that is given."]}, "run_times": {"this_property": ["Our DFT code, r²SCAN+rVV10 single point with density of states (15 atoms, 5×5×5 k-mesh, 8×8×8 k-mesh for the density of states, spin-polarised): 16 min on 16 vCPUs (Intel Xeon)."]}}